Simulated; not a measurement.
{"material": "amorphous Ti₀.₆Ga₀.₄O₁.₃₁N₀.₃₃ on 4H-SiC", "family": "amorphous insulators on GaN and silicon carbide", "design": {"channel": "4H-SiC", "host": "Ti", "guest": "Ga", "share": 0.4, "nitrogen": 0.2}, "what": "one periodic stack of amorphous Ti₀.₆Ga₀.₄O₁.₃₁N₀.₃₃ and 4H-SiC(0001), with two interfaces", "formula": "Ga16Ti24C120H24N16O60Si120", "method": "Quenched from the melt with the learned potential PET-MAD, and partly relaxed in r²SCAN with the channel's inner planes held. The barriers use this stack's line-up, HSE06 edges for the channel, and dielectric-dependent PBE0 edges for the vibrating glass. The channel is two mirrored halves, whose backs are capped with hydrogen and face each other across a gap.", "check_against_measurements": {"summary": "Barriers for holes were compared with 18 photoemission values from three groups, mostly of simple oxides on GaN. A change of insulator within one group's values was 0.63 eV off, against 1.03 eV for predicting no change, but among the metal oxides alone it was hardly better than predicting no change. Barriers for electrons failed the same check (1.6 eV off, no better than no change), and oxynitrides, the interface's own dipole and the other properties are unchecked.", "properties": {"barrier for holes": {"bar": "missed, with an error in a change of 0.63 eV, where 0.5 was allowed and predicting no change gives 1.03", "least_change_taken_as_resolved": "0.65 eV"}}, "failed": {"barrier for electrons": "an error in a change of 1.63 eV, against a bar of 0.50 and 1.60 for predicting no change"}}, "known_limit": "Against 12 measured cases on GaN and SiC, ten of this method's conduction edges were within about 0.8 eV, as often high as low. MgO's was about 3 eV too low, and that of an oxide of Al and Ti 1.5 eV too high. So a change in the barrier for electrons between insulators was no better than predicting none.", "caveats": ["By our own rule, a cell is partly crystallised if its cations' strongest Bragg peak is over half a perfect crystal's. Glassy ones have 0.15 to 0.4 of it, and some lie between.", "The hybrid's gaps of these glasses can miss those of real films by about 2 eV either way. Silica's is 9.9 eV against a measured 8.9 (Afanas'ev and Stesmans, 2000), and MgO's barriers on GaN are 2.3 eV for holes and 0.1 for electrons, against a measured 1.2 and 2.8 (Supardan and colleagues, 2019)."], "quench_ps": 14.1, "partly_crystallised": false, "strongest_bragg_peak_of_the_cations": 0.341, "barriers_ev": {"electrons": -0.601, "holes": 1.51}, "r2scan_gap_at_one_k_point_ev": 1.614, "largest_force_left_ev_angstrom": 0.3, "structure_from_learned_potential": {"lattice_angstrom": [[9.228, 5.328, 0.0], [-9.228, 5.328, 0.0], [0.0, 0.0, 45.327]], "sites_fractional": [["Si", 0.0033, 0.5031, 0.6052], ["Si", 0.1632, 0.8344, 0.606], ["Si", 0.9994, 0.0001, 0.6048], ["Si", 0.1684, 0.3362, 0.6048], ["Si", 0.3328, 0.671, 0.6043], ["Si", 0.333, 0.1706, 0.6056], ["Si", 0.5032, 0.5044, 0.6043], ["Si", 0.6641, 0.836, 0.6033], ["Si", 0.4994, 0.9995, 0.6037], ["Si", 0.6636, 0.3304, 0.606], ["Si", 0.8325, 0.6701, 0.6052], ["Si", 0.8367, 0.1701, 0.6042], ["C", 0.1664, 0.6698, 0.5907], ["C", 0.332, 0.002, 0.592], ["C", 0.1658, 0.1687, 0.5911], ["C", 0.3346, 0.503, 0.5914], ["C", 0.4981, 0.8341, 0.5895], ["C", 0.5005, 0.3361, 0.591], ["C", 0.6669, 0.6693, 0.5903], ["C", 0.8336, 0.0014, 0.5908], ["C", 0.6669, 0.1669, 0.5904], ["C", 0.8331, 0.5007, 0.5926], ["C", 0.999, 0.8341, 0.5906], ["C", 0.0034, 0.3371, 0.5907], ["Si", 0.1664, 0.6673, 0.5492], ["Si", 0.3327, 0.0004, 0.5497], ["Si", 0.1664, 0.167, 0.5494], ["Si", 0.3334, 0.5003, 0.5493], ["Si", 0.4995, 0.8334, 0.5485], ["Si", 0.5002, 0.3337, 0.5494], ["Si", 0.6668, 0.6669, 0.5489], ["Si", 0.8335, 0.0002, 0.5491], ["Si", 0.6666, 0.1668, 0.5491], ["Si", 0.8333, 0.5, 0.55], ["Si", 0.9999, 0.8333, 0.5493], ["Si", 0.0008, 0.3341, 0.5491], ["C", 0.1667, 0.5, 0.5353], ["C", 0.3333, 0.8333, 0.5353], ["C", 0.1667, 1.0, 0.5353], ["C", 0.3333, 0.3333, 0.5353], ["C", 0.5, 0.6667, 0.5353], ["C", 0.5, 0.1667, 0.5353], ["C", 0.6667, 0.5, 0.5353], ["C", 0.8333, 0.8333, 0.5353], ["C", 0.6667, 1.0, 0.5353], ["C", 0.8333, 0.3333, 0.5353], ["C", 0.0, 0.6667, 0.5353], ["C", 0.0, 0.1667, 0.5353], ["Si", 0.1667, 0.5, 0.4935], ["Si", 0.3333, 0.8333, 0.4935], ["Si", 0.1667, 1.0, 0.4935], ["Si", 0.3333, 0.3333, 0.4935], ["Si", 0.5, 0.6667, 0.4935], ["Si", 0.5, 0.1667, 0.4935], ["Si", 0.6667, 0.5, 0.4935], ["Si", 0.8333, 0.8333, 0.4935], ["Si", 0.6667, 1.0, 0.4935], ["Si", 0.8333, 0.3333, 0.4935], ["Si", 0.0, 0.6667, 0.4935], ["Si", 0.0, 0.1667, 0.4935], ["C", 0.1667, 0.6667, 0.4796], ["C", 0.3333, 0.0, 0.4796], ["C", 0.1667, 0.1667, 0.4796], ["C", 0.3333, 0.5, 0.4796], ["C", 0.5, 0.8333, 0.4796], ["C", 0.5, 0.3333, 0.4796], ["C", 0.6667, 0.6667, 0.4796], ["C", 0.8333, 0.0, 0.4796], ["C", 0.6667, 0.1667, 0.4796], ["C", 0.8333, 0.5, 0.4796], ["C", 0.0, 0.8333, 0.4796], ["C", 0.0, 0.3333, 0.4796], ["Si", 0.1667, 0.6667, 0.4379], ["Si", 0.3333, 0.0, 0.4379], ["Si", 0.1667, 0.1667, 0.4379], ["Si", 0.3333, 0.5, 0.4379], ["Si", 0.5, 0.8333, 0.4379], ["Si", 0.5, 0.3333, 0.4379], ["Si", 0.6667, 0.6667, 0.4379], ["Si", 0.8333, 0.0, 0.4379], ["Si", 0.6667, 0.1667, 0.4379], ["Si", 0.8333, 0.5, 0.4379], ["Si", 0.0, 0.8333, 0.4379], ["Si", 0.0, 0.3333, 0.4379], ["C", 1.0, 0.5, 0.4242], ["C", 0.1667, 0.8333, 0.4242], ["C", 0.0, 0.0, 0.4242], ["C", 0.1667, 0.3333, 0.4242], ["C", 0.3333, 0.6667, 0.4242], ["C", 0.3333, 0.1667, 0.4242], ["C", 0.5, 0.5, 0.4242], ["C", 0.6667, 0.8333, 0.4242], ["C", 0.5, 1.0, 0.4242], ["C", 0.6667, 0.3333, 0.4242], ["C", 0.8333, 0.6667, 0.4242], ["C", 0.8333, 0.1667, 0.4242], ["Si", 1.0, 0.5, 0.3824], ["Si", 0.1667, 0.8333, 0.3824], ["Si", 0.0, 0.0, 0.3824], ["Si", 0.1667, 0.3333, 0.3824], ["Si", 0.3333, 0.6667, 0.3824], ["Si", 0.3333, 0.1667, 0.3824], ["Si", 0.5, 0.5, 0.3824], ["Si", 0.6667, 0.8333, 0.3824], ["Si", 0.5, 1.0, 0.3824], ["Si", 0.6667, 0.3333, 0.3824], ["Si", 0.8333, 0.6667, 0.3824], ["Si", 0.8333, 0.1667, 0.3824], ["C", 0.1667, 0.6667, 0.3685], ["C", 0.3333, 0.0, 0.3685], ["C", 0.1667, 0.1667, 0.3685], ["C", 0.3333, 0.5, 0.3685], ["C", 0.5, 0.8333, 0.3685], ["C", 0.5, 0.3333, 0.3685], ["C", 0.6667, 0.6667, 0.3685], ["C", 0.8333, 0.0, 0.3685], ["C", 0.6667, 0.1667, 0.3685], ["C", 0.8333, 0.5, 0.3685], ["C", 0.0, 0.8333, 0.3685], ["C", 0.0, 0.3333, 0.3685], ["H", 0.1667, 0.6667, 0.3449], ["H", 0.3333, 0.0, 0.3449], ["H", 0.1667, 0.1667, 0.3449], ["H", 0.3333, 0.5, 0.3449], ["H", 0.5, 0.8333, 0.3449], ["H", 0.5, 0.3333, 0.3449], ["H", 0.6667, 0.6667, 0.3449], ["H", 0.8333, 0.0, 0.3449], ["H", 0.6667, 0.1667, 0.3449], ["H", 0.8333, 0.5, 0.3449], ["H", 0.0, 0.8333, 0.3449], ["H", 0.0, 0.3333, 0.3449], ["Si", 0.0009, 0.505, 0.9997], ["Si", 0.1673, 0.8359, 0.9997], ["Si", 0.9943, 0.0004, 0.0006], ["Si", 0.1682, 0.3376, 0.0002], ["Si", 0.3339, 0.6706, 0.9985], ["Si", 0.3326, 0.1668, 0.0002], ["Si", 0.4965, 0.5017, 0.0], ["Si", 0.6675, 0.8367, 0.0009], ["Si", 0.5001, 0.005, 0.9989], ["Si", 0.6705, 0.3368, 0.9987], ["Si", 0.8341, 0.6675, 0.0017], ["Si", 0.8344, 0.1703, 0.9995], ["C", 0.1678, 0.6695, 0.0137], ["C", 0.3333, 0.0018, 0.0139], ["C", 0.1661, 0.169, 0.0137], ["C", 0.3319, 0.5032, 0.014], ["C", 0.4997, 0.8363, 0.0131], ["C", 0.5012, 0.335, 0.0126], ["C", 0.6662, 0.6683, 0.0141], ["C", 0.8307, 0.0031, 0.0147], ["C", 0.6678, 0.17, 0.0134], ["C", 0.8338, 0.5011, 0.0143], ["C", 0.0003, 0.8354, 0.0139], ["C", 0.0008, 0.3366, 0.0132], ["Si", 0.1671, 0.6671, 0.0552], ["Si", 0.3334, 0.0001, 0.0554], ["Si", 0.1667, 0.1673, 0.0554], ["Si", 0.3328, 0.5007, 0.0555], ["Si", 0.4996, 0.8338, 0.0551], ["Si", 0.5005, 0.3335, 0.055], ["Si", 0.6664, 0.6669, 0.0557], ["Si", 0.8326, 0.0007, 0.0558], ["Si", 0.6668, 0.1672, 0.0551], ["Si", 0.8333, 0.4997, 0.0557], ["Si", 0.0004, 0.8337, 0.0555], ["Si", 0.0002, 0.3339, 0.0553], ["C", 0.1667, 0.5, 0.0693], ["C", 0.3333, 0.8333, 0.0693], ["C", 0.1667, 1.0, 0.0693], ["C", 0.3333, 0.3333, 0.0693], ["C", 0.5, 0.6667, 0.0693], ["C", 0.5, 0.1667, 0.0693], ["C", 0.6667, 0.5, 0.0693], ["C", 0.8333, 0.8333, 0.0693], ["C", 0.6667, 1.0, 0.0693], ["C", 0.8333, 0.3333, 0.0693], ["C", 0.0, 0.6667, 0.0693], ["C", 0.0, 0.1667, 0.0693], ["Si", 0.1667, 0.5, 0.1111], ["Si", 0.3333, 0.8333, 0.1111], ["Si", 0.1667, 1.0, 0.1111], ["Si", 0.3333, 0.3333, 0.1111], ["Si", 0.5, 0.6667, 0.1111], ["Si", 0.5, 0.1667, 0.1111], ["Si", 0.6667, 0.5, 0.1111], ["Si", 0.8333, 0.8333, 0.1111], ["Si", 0.6667, 1.0, 0.1111], ["Si", 0.8333, 0.3333, 0.1111], ["Si", 0.0, 0.6667, 0.1111], ["Si", 0.0, 0.1667, 0.1111], ["C", 0.1667, 0.6667, 0.125], ["C", 0.3333, 0.0, 0.125], ["C", 0.1667, 0.1667, 0.125], ["C", 0.3333, 0.5, 0.125], ["C", 0.5, 0.8333, 0.125], ["C", 0.5, 0.3333, 0.125], ["C", 0.6667, 0.6667, 0.125], ["C", 0.8333, 0.0, 0.125], ["C", 0.6667, 0.1667, 0.125], ["C", 0.8333, 0.5, 0.125], ["C", 0.0, 0.8333, 0.125], ["C", 0.0, 0.3333, 0.125], ["Si", 0.1667, 0.6667, 0.1667], ["Si", 0.3333, 0.0, 0.1667], ["Si", 0.1667, 0.1667, 0.1667], ["Si", 0.3333, 0.5, 0.1667], ["Si", 0.5, 0.8333, 0.1667], ["Si", 0.5, 0.3333, 0.1667], ["Si", 0.6667, 0.6667, 0.1667], ["Si", 0.8333, 0.0, 0.1667], ["Si", 0.6667, 0.1667, 0.1667], ["Si", 0.8333, 0.5, 0.1667], ["Si", 0.0, 0.8333, 0.1667], ["Si", 0.0, 0.3333, 0.1667], ["C", 1.0, 0.5, 0.1804], ["C", 0.1667, 0.8333, 0.1804], ["C", 0.0, 0.0, 0.1804], ["C", 0.1667, 0.3333, 0.1804], ["C", 0.3333, 0.6667, 0.1804], ["C", 0.3333, 0.1667, 0.1804], ["C", 0.5, 0.5, 0.1804], ["C", 0.6667, 0.8333, 0.1804], ["C", 0.5, 1.0, 0.1804], ["C", 0.6667, 0.3333, 0.1804], ["C", 0.8333, 0.6667, 0.1804], ["C", 0.8333, 0.1667, 0.1804], ["Si", 1.0, 0.5, 0.2222], ["Si", 0.1667, 0.8333, 0.2222], ["Si", 0.0, 0.0, 0.2222], ["Si", 0.1667, 0.3333, 0.2222], ["Si", 0.3333, 0.6667, 0.2222], ["Si", 0.3333, 0.1667, 0.2222], ["Si", 0.5, 0.5, 0.2222], ["Si", 0.6667, 0.8333, 0.2222], ["Si", 0.5, 1.0, 0.2222], ["Si", 0.6667, 0.3333, 0.2222], ["Si", 0.8333, 0.6667, 0.2222], ["Si", 0.8333, 0.1667, 0.2222], ["C", 0.1667, 0.6667, 0.2361], ["C", 0.3333, 0.0, 0.2361], ["C", 0.1667, 0.1667, 0.2361], ["C", 0.3333, 0.5, 0.2361], ["C", 0.5, 0.8333, 0.2361], ["C", 0.5, 0.3333, 0.2361], ["C", 0.6667, 0.6667, 0.2361], ["C", 0.8333, 0.0, 0.2361], ["C", 0.6667, 0.1667, 0.2361], ["C", 0.8333, 0.5, 0.2361], ["C", 0.0, 0.8333, 0.2361], ["C", 0.0, 0.3333, 0.2361], ["H", 0.1667, 0.6667, 0.2597], ["H", 0.3333, 0.0, 0.2597], ["H", 0.1667, 0.1667, 0.2597], ["H", 0.3333, 0.5, 0.2597], ["H", 0.5, 0.8333, 0.2597], ["H", 0.5, 0.3333, 0.2597], ["H", 0.6667, 0.6667, 0.2597], ["H", 0.8333, 0.0, 0.2597], ["H", 0.6667, 0.1667, 0.2597], ["H", 0.8333, 0.5, 0.2597], ["H", 0.0, 0.8333, 0.2597], ["H", 0.0, 0.3333, 0.2597], ["O", 0.5461, 0.6807, 0.8004], ["Ti", 0.4687, 0.7019, 0.8331], ["Ga", 0.2867, 0.3575, 0.7297], ["Ti", 0.6473, 0.1699, 0.935], ["Ti", 0.9319, 0.739, 0.785], ["O", 0.2453, 0.2244, 0.8046], ["O", 0.6888, 0.3415, 0.9622], ["O", 0.5095, 0.9923, 0.64], ["O", 0.7405, 0.5841, 0.8001], ["O", 0.88, 0.4673, 0.8484], ["O", 0.676, 0.837, 0.964], ["O", 0.019, 0.7195, 0.6932], ["O", 0.5628, 0.0263, 0.76], ["O", 0.6707, 0.0119, 0.9202], ["O", 0.173, 0.835, 0.9635], ["Ti", 0.0249, 0.5319, 0.884], ["O", 0.8221, 0.6812, 0.6411], ["N", 0.9573, 0.9073, 0.8061], ["Ti", 0.3638, 0.53, 0.9353], ["O", 0.3277, 0.8503, 0.9165], ["O", 0.1334, 0.0139, 0.6984], ["O", 0.2389, 0.2106, 0.8607], ["O", 0.6267, 0.7916, 0.857], ["Ti", 0.8465, 0.0132, 0.9353], ["Ga", 0.3459, 0.3407, 0.6603], ["O", 0.331, 0.1848, 0.6412], ["O", 0.7492, 0.4927, 0.7032], ["N", 0.0614, 0.696, 0.8022], ["N", 0.4029, 0.3745, 0.6994], ["Ga", 0.0311, 0.5195, 0.8188], ["Ga", 0.1399, 0.0332, 0.739], ["O", 0.9753, 0.0376, 0.8551], ["O", 0.347, 0.5255, 0.8475], ["Ga", 0.1496, 0.148, 0.9463], ["O", 0.0507, 0.4892, 0.6966], ["N", 0.9999, 0.5145, 0.9617], ["Ti", 0.4851, 0.1706, 0.7659], ["N", 0.9779, 0.0058, 0.9638], ["Ga", 0.6642, 0.6636, 0.9471], ["O", 0.5605, 0.2053, 0.7253], ["Ti", 0.6945, 0.701, 0.8874], ["N", 0.0046, 0.6484, 0.9102], ["Ga", 0.096, 0.1155, 0.8886], ["N", 0.3343, 0.6758, 0.9601], ["O", 0.2361, 0.9771, 0.8368], ["Ti", 0.8733, 0.6843, 0.7216], ["Ti", 0.5741, 0.5608, 0.7733], ["O", 0.5356, 0.3706, 0.7596], ["Ti", 0.8896, 0.4299, 0.7181], ["O", 0.6483, 0.3074, 0.6415], ["Ti", 0.6706, 0.1118, 0.7228], ["O", 0.6445, 0.8259, 0.6393], ["O", 0.7868, 0.2655, 0.6918], ["Ti", 0.5729, 0.0015, 0.8006], ["O", 0.3326, 0.6859, 0.6405], ["O", 0.1904, 0.0556, 0.9151], ["O", 0.8283, 0.7999, 0.6909], ["O", 0.7125, 0.5787, 0.9153], ["Ga", 0.5634, 0.3794, 0.7161], ["O", 0.7299, 0.9992, 0.8142], ["O", 0.8232, 0.6552, 0.9653], ["O", 0.8532, 0.3603, 0.9141], ["Ti", 0.8513, 0.5228, 0.936], ["Ga", 0.4941, 0.8531, 0.9366], ["O", 0.037, 0.2302, 0.6933], ["Ga", 0.3398, 0.0265, 0.9333], ["O", 0.0727, 0.3931, 0.8026], ["N", 0.8472, 0.1839, 0.6416], ["O", 0.9134, 0.5727, 0.747], ["O", 0.5433, 0.1529, 0.8045], ["Ti", 0.1406, 0.6806, 0.6688], ["N", 0.152, 0.5089, 0.9127], ["Ti", 0.387, 0.3984, 0.8678], ["O", 0.3481, 0.3977, 0.9061], ["Ga", 0.7004, 0.8168, 0.7184], ["O", 0.8401, 0.1778, 0.9627], ["O", 0.3178, 0.157, 0.9638], ["N", 0.1239, 0.2058, 0.7497], ["O", 0.1738, 0.3407, 0.9626], ["Ti", 0.8259, 0.9052, 0.8329], ["Ga", 0.1879, 0.3372, 0.7855], ["Ti", 0.0318, 0.8891, 0.6697], ["O", 0.3545, 0.4758, 0.7629], ["O", 0.4093, 0.8397, 0.8199], ["Ga", 0.6719, 0.6907, 0.6604], ["O", 0.1766, 0.3446, 0.6422], ["Ga", 0.9582, 0.1758, 0.7301], ["O", 0.1583, 0.6399, 0.8531], ["Ti", 0.4711, 0.8235, 0.6685], ["O", 0.5932, 0.0034, 0.6902], ["N", 0.0087, 0.1791, 0.9163], ["Ti", 0.7542, 0.5471, 0.8408], ["Ti", 0.998, 0.3219, 0.6651], ["O", 0.0252, 0.5061, 0.6416], ["O", 0.8134, 0.8612, 0.9091], ["O", 0.9918, 0.8472, 0.7478], ["Ti", 0.175, 0.691, 0.9368], ["O", 0.3004, 0.0607, 0.7595], ["N", 0.4884, 0.5149, 0.9628], ["Ti", 0.0125, 0.3516, 0.9342], ["O", 0.5223, 0.6917, 0.9157], ["O", 0.5551, 0.7265, 0.6901], ["Ga", 0.6723, 0.1616, 0.6579], ["O", 0.0028, 0.9933, 0.6407], ["O", 0.5067, 0.5114, 0.6415], ["Ga", 0.2171, 0.8049, 0.8285], ["O", 0.5116, 0.1653, 0.9133], ["N", 0.5001, 0.0165, 0.9613], ["O", 0.7789, 0.0046, 0.7304], ["N", 0.6908, 0.6734, 0.7442], ["O", 0.3143, 0.7769, 0.6899], ["N", 0.1454, 0.8235, 0.6439], ["Ti", 0.1432, 0.0701, 0.8273], ["O", 0.8315, 0.735, 0.8561], ["O", 0.8597, 0.2729, 0.7428], ["N", 0.5884, 0.4866, 0.8607]]}, "structure_after_r2scan": {"lattice_angstrom": [[9.228, 5.328, 0.0], [-9.228, 5.328, 0.0], [0.0, 0.0, 45.327]], "sites_fractional": [["Si", 0.0031, 0.4996, 0.6049], ["Si", 0.1614, 0.8308, 0.606], ["Si", 0.9987, 0.9972, 0.6049], ["Si", 0.1682, 0.3331, 0.6046], ["Si", 0.332, 0.6685, 0.6038], ["Si", 0.3327, 0.1669, 0.605], ["Si", 0.5022, 0.5008, 0.6038], ["Si", 0.6627, 0.833, 0.6035], ["Si", 0.4993, 0.9972, 0.6037], ["Si", 0.6638, 0.328, 0.6061], ["Si", 0.8322, 0.6683, 0.605], ["Si", 0.8376, 0.1679, 0.6046], ["C", 0.1653, 0.6669, 0.5907], ["C", 0.3314, 0.9986, 0.592], ["C", 0.1653, 0.1658, 0.5911], ["C", 0.334, 0.5005, 0.5914], ["C", 0.4978, 0.8321, 0.5895], ["C", 0.5006, 0.3334, 0.591], ["C", 0.6661, 0.6669, 0.5904], ["C", 0.8328, 0.9989, 0.5912], ["C", 0.6676, 0.165, 0.5907], ["C", 0.8331, 0.4988, 0.5929], ["C", 0.9986, 0.8323, 0.5905], ["C", 0.0032, 0.3343, 0.5906], ["Si", 0.1661, 0.667, 0.5491], ["Si", 0.3325, 0.9995, 0.5496], ["Si", 0.1661, 0.1664, 0.5493], ["Si", 0.3332, 0.4999, 0.5492], ["Si", 0.4995, 0.8331, 0.5485], ["Si", 0.5003, 0.3333, 0.5493], ["Si", 0.6666, 0.6665, 0.5489], ["Si", 0.8332, 0.9998, 0.5493], ["Si", 0.6669, 0.1664, 0.5492], ["Si", 0.8333, 0.4997, 0.5499], ["Si", 0.9999, 0.833, 0.5492], ["Si", 0.0007, 0.3335, 0.549], ["C", 0.1667, 0.5, 0.5353], ["C", 0.3333, 0.8333, 0.5353], ["C", 0.1667, 1.0, 0.5353], ["C", 0.3333, 0.3333, 0.5353], ["C", 0.5, 0.6667, 0.5353], ["C", 0.5, 0.1667, 0.5353], ["C", 0.6667, 0.5, 0.5353], ["C", 0.8333, 0.8333, 0.5353], ["C", 0.6667, 1.0, 0.5353], ["C", 0.8333, 0.3333, 0.5353], ["C", 0.0, 0.6667, 0.5353], ["C", 0.0, 0.1667, 0.5353], ["Si", 0.1667, 0.5, 0.4935], ["Si", 0.3333, 0.8333, 0.4935], ["Si", 0.1667, 1.0, 0.4935], ["Si", 0.3333, 0.3333, 0.4935], ["Si", 0.5, 0.6667, 0.4935], ["Si", 0.5, 0.1667, 0.4935], ["Si", 0.6667, 0.5, 0.4935], ["Si", 0.8333, 0.8333, 0.4935], ["Si", 0.6667, 1.0, 0.4935], ["Si", 0.8333, 0.3333, 0.4935], ["Si", 0.0, 0.6667, 0.4935], ["Si", 0.0, 0.1667, 0.4935], ["C", 0.1667, 0.6667, 0.4796], ["C", 0.3333, 0.0, 0.4796], ["C", 0.1667, 0.1667, 0.4796], ["C", 0.3333, 0.5, 0.4796], ["C", 0.5, 0.8333, 0.4796], ["C", 0.5, 0.3333, 0.4796], ["C", 0.6667, 0.6667, 0.4796], ["C", 0.8333, 0.0, 0.4796], ["C", 0.6667, 0.1667, 0.4796], ["C", 0.8333, 0.5, 0.4796], ["C", 0.0, 0.8333, 0.4796], ["C", 0.0, 0.3333, 0.4796], ["Si", 0.1667, 0.6667, 0.4379], ["Si", 0.3333, 0.0, 0.4379], ["Si", 0.1667, 0.1667, 0.4379], ["Si", 0.3333, 0.5, 0.4379], ["Si", 0.5, 0.8333, 0.4379], ["Si", 0.5, 0.3333, 0.4379], ["Si", 0.6667, 0.6667, 0.4379], ["Si", 0.8333, 0.0, 0.4379], ["Si", 0.6667, 0.1667, 0.4379], ["Si", 0.8333, 0.5, 0.4379], ["Si", 0.0, 0.8333, 0.4379], ["Si", 0.0, 0.3333, 0.4379], ["C", 1.0, 0.5, 0.4242], ["C", 0.1667, 0.8333, 0.4242], ["C", 0.0, 0.0, 0.4242], ["C", 0.1667, 0.3333, 0.4242], ["C", 0.3333, 0.6667, 0.4242], ["C", 0.3333, 0.1667, 0.4242], ["C", 0.5, 0.5, 0.4242], ["C", 0.6667, 0.8333, 0.4242], ["C", 0.5, 1.0, 0.4242], ["C", 0.6667, 0.3333, 0.4242], ["C", 0.8333, 0.6667, 0.4242], ["C", 0.8333, 0.1667, 0.4242], ["Si", 1.0, 0.5, 0.3824], ["Si", 0.1667, 0.8333, 0.3824], ["Si", 0.0, 0.0, 0.3824], ["Si", 0.1667, 0.3333, 0.3824], ["Si", 0.3333, 0.6667, 0.3824], ["Si", 0.3333, 0.1667, 0.3824], ["Si", 0.5, 0.5, 0.3824], ["Si", 0.6667, 0.8333, 0.3824], ["Si", 0.5, 1.0, 0.3824], ["Si", 0.6667, 0.3333, 0.3824], ["Si", 0.8333, 0.6667, 0.3824], ["Si", 0.8333, 0.1667, 0.3824], ["C", 0.1667, 0.6667, 0.3685], ["C", 0.3333, 0.0, 0.3685], ["C", 0.1667, 0.1667, 0.3685], ["C", 0.3333, 0.5, 0.3685], ["C", 0.5, 0.8333, 0.3685], ["C", 0.5, 0.3333, 0.3685], ["C", 0.6667, 0.6667, 0.3685], ["C", 0.8333, 0.0, 0.3685], ["C", 0.6667, 0.1667, 0.3685], ["C", 0.8333, 0.5, 0.3685], ["C", 0.0, 0.8333, 0.3685], ["C", 0.0, 0.3333, 0.3685], ["H", 0.1667, 0.6667, 0.3449], ["H", 0.3333, 0.0, 0.3449], ["H", 0.1667, 0.1667, 0.3449], ["H", 0.3333, 0.5, 0.3449], ["H", 0.5, 0.8333, 0.3449], ["H", 0.5, 0.3333, 0.3449], ["H", 0.6667, 0.6667, 0.3449], ["H", 0.8333, 0.0, 0.3449], ["H", 0.6667, 0.1667, 0.3449], ["H", 0.8333, 0.5, 0.3449], ["H", 0.0, 0.8333, 0.3449], ["H", 0.0, 0.3333, 0.3449], ["Si", 0.0013, 0.5014, 0.9996], ["Si", 0.1672, 0.8322, 0.9996], ["Si", 0.9943, 0.9979, 0.0001], ["Si", 0.1668, 0.3335, 0.0005], ["Si", 0.3349, 0.6667, 0.9978], ["Si", 0.3309, 0.1634, 0.0002], ["Si", 0.4992, 0.5009, 0.9989], ["Si", 0.6666, 0.8344, 0.0014], ["Si", 0.4987, 0.0041, 0.9999], ["Si", 0.6701, 0.3333, 0.9989], ["Si", 0.8354, 0.6652, 0.0017], ["Si", 0.8327, 0.1658, 0.9997], ["C", 0.1687, 0.6666, 0.0133], ["C", 0.3314, 0.9993, 0.0143], ["C", 0.1655, 0.1664, 0.0137], ["C", 0.3329, 0.5001, 0.0133], ["C", 0.4988, 0.8341, 0.0131], ["C", 0.5008, 0.3328, 0.0121], ["C", 0.6672, 0.6665, 0.014], ["C", 0.8309, 0.0005, 0.0147], ["C", 0.6678, 0.1678, 0.0137], ["C", 0.834, 0.4986, 0.0142], ["C", 0.001, 0.8334, 0.0137], ["C", 0.9999, 0.333, 0.0132], ["Si", 0.1674, 0.6666, 0.0551], ["Si", 0.3327, 0.9996, 0.0556], ["Si", 0.1664, 0.1665, 0.0554], ["Si", 0.3331, 0.5003, 0.0552], ["Si", 0.4992, 0.8333, 0.0552], ["Si", 0.5003, 0.3333, 0.0548], ["Si", 0.6666, 0.6664, 0.0556], ["Si", 0.8327, 0.0003, 0.0559], ["Si", 0.6669, 0.1669, 0.0554], ["Si", 0.8334, 0.4993, 0.0556], ["Si", 0.0005, 0.8335, 0.0555], ["Si", 0.9998, 0.3332, 0.0553], ["C", 0.1667, 0.5, 0.0693], ["C", 0.3333, 0.8333, 0.0693], ["C", 0.1667, 1.0, 0.0693], ["C", 0.3333, 0.3333, 0.0693], ["C", 0.5, 0.6667, 0.0693], ["C", 0.5, 0.1667, 0.0693], ["C", 0.6667, 0.5, 0.0693], ["C", 0.8333, 0.8333, 0.0693], ["C", 0.6667, 1.0, 0.0693], ["C", 0.8333, 0.3333, 0.0693], ["C", 0.0, 0.6667, 0.0693], ["C", 0.0, 0.1667, 0.0693], ["Si", 0.1667, 0.5, 0.1111], ["Si", 0.3333, 0.8333, 0.1111], ["Si", 0.1667, 1.0, 0.1111], ["Si", 0.3333, 0.3333, 0.1111], ["Si", 0.5, 0.6667, 0.1111], ["Si", 0.5, 0.1667, 0.1111], ["Si", 0.6667, 0.5, 0.1111], ["Si", 0.8333, 0.8333, 0.1111], ["Si", 0.6667, 1.0, 0.1111], ["Si", 0.8333, 0.3333, 0.1111], ["Si", 0.0, 0.6667, 0.1111], ["Si", 0.0, 0.1667, 0.1111], ["C", 0.1667, 0.6667, 0.125], ["C", 0.3333, 0.0, 0.125], ["C", 0.1667, 0.1667, 0.125], ["C", 0.3333, 0.5, 0.125], ["C", 0.5, 0.8333, 0.125], ["C", 0.5, 0.3333, 0.125], ["C", 0.6667, 0.6667, 0.125], ["C", 0.8333, 0.0, 0.125], ["C", 0.6667, 0.1667, 0.125], ["C", 0.8333, 0.5, 0.125], ["C", 0.0, 0.8333, 0.125], ["C", 0.0, 0.3333, 0.125], ["Si", 0.1667, 0.6667, 0.1667], ["Si", 0.3333, 0.0, 0.1667], ["Si", 0.1667, 0.1667, 0.1667], ["Si", 0.3333, 0.5, 0.1667], ["Si", 0.5, 0.8333, 0.1667], ["Si", 0.5, 0.3333, 0.1667], ["Si", 0.6667, 0.6667, 0.1667], ["Si", 0.8333, 0.0, 0.1667], ["Si", 0.6667, 0.1667, 0.1667], ["Si", 0.8333, 0.5, 0.1667], ["Si", 0.0, 0.8333, 0.1667], ["Si", 0.0, 0.3333, 0.1667], ["C", 1.0, 0.5, 0.1804], ["C", 0.1667, 0.8333, 0.1804], ["C", 0.0, 0.0, 0.1804], ["C", 0.1667, 0.3333, 0.1804], ["C", 0.3333, 0.6667, 0.1804], ["C", 0.3333, 0.1667, 0.1804], ["C", 0.5, 0.5, 0.1804], ["C", 0.6667, 0.8333, 0.1804], ["C", 0.5, 1.0, 0.1804], ["C", 0.6667, 0.3333, 0.1804], ["C", 0.8333, 0.6667, 0.1804], ["C", 0.8333, 0.1667, 0.1804], ["Si", 1.0, 0.5, 0.2222], ["Si", 0.1667, 0.8333, 0.2222], ["Si", 0.0, 0.0, 0.2222], ["Si", 0.1667, 0.3333, 0.2222], ["Si", 0.3333, 0.6667, 0.2222], ["Si", 0.3333, 0.1667, 0.2222], ["Si", 0.5, 0.5, 0.2222], ["Si", 0.6667, 0.8333, 0.2222], ["Si", 0.5, 1.0, 0.2222], ["Si", 0.6667, 0.3333, 0.2222], ["Si", 0.8333, 0.6667, 0.2222], ["Si", 0.8333, 0.1667, 0.2222], ["C", 0.1667, 0.6667, 0.2361], ["C", 0.3333, 0.0, 0.2361], ["C", 0.1667, 0.1667, 0.2361], ["C", 0.3333, 0.5, 0.2361], ["C", 0.5, 0.8333, 0.2361], ["C", 0.5, 0.3333, 0.2361], ["C", 0.6667, 0.6667, 0.2361], ["C", 0.8333, 0.0, 0.2361], ["C", 0.6667, 0.1667, 0.2361], ["C", 0.8333, 0.5, 0.2361], ["C", 0.0, 0.8333, 0.2361], ["C", 0.0, 0.3333, 0.2361], ["H", 0.1667, 0.6667, 0.2597], ["H", 0.3333, 0.0, 0.2597], ["H", 0.1667, 0.1667, 0.2597], ["H", 0.3333, 0.5, 0.2597], ["H", 0.5, 0.8333, 0.2597], ["H", 0.5, 0.3333, 0.2597], ["H", 0.6667, 0.6667, 0.2597], ["H", 0.8333, 0.0, 0.2597], ["H", 0.6667, 0.1667, 0.2597], ["H", 0.8333, 0.5, 0.2597], ["H", 0.0, 0.8333, 0.2597], ["H", 0.0, 0.3333, 0.2597], ["O", 0.5229, 0.6323, 0.8006], ["Ti", 0.4617, 0.6675, 0.8342], ["Ga", 0.2447, 0.3175, 0.7242], ["Ti", 0.6446, 0.1654, 0.9343], ["Ti", 0.9259, 0.7036, 0.7857], ["O", 0.2374, 0.1873, 0.8039], ["O", 0.6892, 0.3341, 0.9623], ["O", 0.5103, 0.9896, 0.64], ["O", 0.7364, 0.5561, 0.8005], ["O", 0.8719, 0.4375, 0.8481], ["O", 0.6694, 0.8335, 0.9647], ["O", 0.0035, 0.7018, 0.6928], ["O", 0.5509, 0.9935, 0.76], ["O", 0.6569, 0.9967, 0.9212], ["O", 0.1737, 0.8268, 0.9633], ["Ti", 0.0171, 0.5104, 0.8844], ["O", 0.8223, 0.6822, 0.641], ["N", 0.9561, 0.8754, 0.8077], ["Ti", 0.3584, 0.5028, 0.9346], ["O", 0.3231, 0.8409, 0.9173], ["O", 0.1107, 0.9891, 0.6989], ["O", 0.2412, 0.2014, 0.8614], ["O", 0.6286, 0.7611, 0.8555], ["Ti", 0.837, 0.9972, 0.9357], ["Ga", 0.3505, 0.3323, 0.66], ["O", 0.3306, 0.1767, 0.6407], ["O", 0.7372, 0.4637, 0.7051], ["N", 0.059, 0.6644, 0.8022], ["N", 0.3921, 0.3504, 0.6995], ["Ga", 0.0277, 0.4874, 0.8194], ["Ga", 0.125, 0.9999, 0.7397], ["O", 0.9744, 0.0114, 0.8559], ["O", 0.3369, 0.4956, 0.85], ["Ga", 0.1529, 0.1475, 0.9449], ["O", 0.0351, 0.4768, 0.6957], ["N", 0.0036, 0.5062, 0.9614], ["Ti", 0.4713, 0.1361, 0.7666], ["N", 0.9785, 0.0043, 0.9631], ["Ga", 0.6822, 0.6689, 0.9464], ["O", 0.5487, 0.179, 0.7263], ["Ti", 0.6756, 0.6486, 0.8862], ["N", 0.0023, 0.6339, 0.9094], ["Ga", 0.0962, 0.1075, 0.889], ["N", 0.3403, 0.6671, 0.9585], ["O", 0.2329, 0.9479, 0.8374], ["Ti", 0.8571, 0.6599, 0.7215], ["Ti", 0.5426, 0.5211, 0.7712], ["O", 0.5256, 0.3388, 0.7613], ["Ti", 0.8793, 0.4082, 0.7196], ["O", 0.6513, 0.3047, 0.6417], ["Ti", 0.6612, 0.0897, 0.7233], ["O", 0.6413, 0.8204, 0.6395], ["O", 0.7791, 0.2428, 0.6932], ["Ti", 0.5675, 0.9705, 0.8004], ["O", 0.3289, 0.6814, 0.64], ["O", 0.1742, 0.0299, 0.9154], ["O", 0.8102, 0.7749, 0.6914], ["O", 0.7111, 0.5466, 0.9161], ["Ga", 0.5477, 0.3531, 0.7176], ["O", 0.7241, 0.9649, 0.8131], ["O", 0.8305, 0.6524, 0.9652], ["O", 0.847, 0.3453, 0.9146], ["Ti", 0.8485, 0.51, 0.9364], ["Ga", 0.4841, 0.8563, 0.9413], ["O", 0.065, 0.2542, 0.6983], ["Ga", 0.3288, 0.0141, 0.9344], ["O", 0.0699, 0.3604, 0.8035], ["N", 0.8517, 0.1846, 0.6426], ["O", 0.904, 0.5512, 0.7477], ["O", 0.5365, 0.1205, 0.8047], ["Ti", 0.1323, 0.6714, 0.6693], ["N", 0.1459, 0.49, 0.9125], ["Ti", 0.3814, 0.386, 0.8751], ["O", 0.2974, 0.3251, 0.9136], ["Ga", 0.6789, 0.7877, 0.7187], ["O", 0.8346, 0.167, 0.9628], ["O", 0.3137, 0.15, 0.9638], ["N", 0.1067, 0.1664, 0.7503], ["O", 0.1688, 0.3336, 0.9629], ["Ti", 0.8244, 0.8778, 0.8335], ["Ga", 0.1786, 0.2996, 0.7845], ["Ti", 0.0144, 0.87, 0.6689], ["O", 0.3349, 0.4375, 0.7595], ["O", 0.4058, 0.8072, 0.8199], ["Ga", 0.6639, 0.6809, 0.6598], ["O", 0.1753, 0.3384, 0.6425], ["Ga", 0.9461, 0.1485, 0.7308], ["O", 0.1515, 0.611, 0.8532], ["Ti", 0.4632, 0.8138, 0.6684], ["O", 0.5843, 0.9876, 0.6901], ["N", 0.9884, 0.1589, 0.9146], ["Ti", 0.7454, 0.5134, 0.8403], ["Ti", 0.0059, 0.3223, 0.6649], ["O", 0.0265, 0.4966, 0.6415], ["O", 0.767, 0.8109, 0.9148], ["O", 0.9729, 0.8159, 0.7488], ["Ti", 0.1695, 0.6766, 0.9362], ["O", 0.288, 0.0232, 0.759], ["N", 0.5009, 0.5195, 0.9611], ["Ti", 0.008, 0.3362, 0.9348], ["O", 0.4799, 0.5873, 0.9024], ["O", 0.5393, 0.7094, 0.6892], ["Ga", 0.6718, 0.1568, 0.6582], ["O", 0.9993, 0.9879, 0.641], ["O", 0.5056, 0.5046, 0.6413], ["Ga", 0.2144, 0.7762, 0.8286], ["O", 0.5041, 0.1551, 0.9139], ["N", 0.4935, 0.0168, 0.9624], ["O", 0.7677, 0.9799, 0.7285], ["N", 0.6655, 0.637, 0.7425], ["O", 0.3038, 0.7646, 0.69], ["N", 0.1358, 0.8123, 0.644], ["Ti", 0.1417, 0.0437, 0.829], ["O", 0.8244, 0.6949, 0.8569], ["O", 0.8506, 0.2484, 0.7436], ["N", 0.5773, 0.4559, 0.8624]]}, "definitions": "The barrier for holes is the channel's valence edge less the insulator's, and that for electrons is the insulator's conduction edge less the channel's. By our own rule, the glass's valence edge passes over one filled level for every 20 anions, which in oxides usually puts it 0.2 to 0.7 eV under the highest, and with nitrogen can put it further. Its conduction edge passes over up to as many empty levels that are spread over fewer than ten atoms.", "run_times": ["r²SCAN and HSE06 on the channel's crystal (8 atoms): 8 s on 16 vCPUs (Intel Xeon).", "melt, quench and vibrations of the glass with PET-MAD, 6 runs (113 atoms): 3,117 to 3,287 s each on 4 vCPUs (AMD EPYC).", "r²SCAN relaxation of the glass in the DFT code, 6 runs (113 atoms): 217 to 838 s each on 16 vCPUs (AMD EPYC, Intel Xeon).", "levels of the glass in the DFT code, once with HSE06 and twice with dielectric-dependent PBE0, 6 runs (113 atoms): 338 to 875 s each on 16 vCPUs (AMD EPYC, Intel Xeon).", "melt and quench of the insulator on the channel with PET-MAD, 10 runs (284 atoms): 947 to 1,923 s each on 16 vCPUs (AMD EPYC).", "r²SCAN relaxation of the stack in the DFT code, 10 runs (380 atoms): 244 to 618 s each on 16 vCPUs (Intel Xeon)."]}